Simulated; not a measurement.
{"formula": "Ag2CuI3", "space_group": "Cmc2_1", "property": "relaxed structure and formation energy", "method": {"name": "r²SCAN+rVV10", "program": "our DFT code"}, "notes": ["A learned potential took the relaxation's first steps, and DFT finished it. No distortion of lower symmetry was looked for, except any that an order of spins or orbitals brings, so the crystal may be unstable against one.", "The values with spin–orbit coupling rest on a further run, with no atom moved. All the others leave it out. In our tests on six compounds, our DFT code and VASP differed by 0.01 eV per atom on average in the coupling's effect on the formation energy.", "The hull is built from a list of measured and predicted phases of these elements, in the same method. Most of those were relaxed by a learned potential and then loosely by DFT, which in a few left the potential's cell as it was.", "In our tests the cohesive energies of 22 transition metals missed by 0.4 eV per atom on average, and a compound carries its elements' errors in proportion.", "A label such as I1 counts that element's sites, in the structure's order.", "The formation energy is relative to fcc Ag, fcc Cu and solid I₂.", "Our list of phases has no other structure of this formula, so none was compared.", "r²SCAN binds monovalent Cu in halides too weakly against divalent Cu and the metal, by 0.3 to 0.5 eV for each Cu atom in our tests against measurement. So it makes the real CuCl, CuBr and CuI unstable, and halides with less Cu too stable.", "r²SCAN+rVV10 puts Cu's and Ag's filled d levels too high, so such a compound's gap is typically 1 to 2 eV too narrow, and can close.", "With spin–orbit coupling a gap in r²SCAN+rVV10 is usually too narrow, so it needn't be nearer the real one than the gap without."], "values": {"formation_energy_eV_per_atom": -0.219, "energy_above_hull_meV_per_atom": 25, "cohesive_energy_eV_per_atom": 2.69, "band_gap_eV": 1.5, "gap_is_direct": true, "least_direct_gap_eV": 1.5, "density_g_per_cm3": 5.76, "volume_Å3_per_atom": 31.71, "magnetic_order": "none", "formation_energy_with_spin_orbit_eV_per_atom": -0.204, "band_gap_with_spin_orbit_eV": 1.35, "least_direct_gap_with_spin_orbit_eV": 1.35, "dimensions_of_bonding": 3, "is_polar": true, "nearest_neighbours_Å": {"Cu–I": 2.59, "Ag–I": 2.82}, "neighbours": {"Ag": "4 I (3 at 2.82 and 1 at 2.83 Å) [AgI₄ tetrahedron]", "Cu": "4 I at 2.59 Å [CuI₄ tetrahedron]", "I1": "2 Cu at 2.59 Å and 2 Ag at 2.82 Å", "I2": "1 Cu at 2.59 Å and 3 Ag (2 at 2.82 and 1 at 2.83 Å)"}, "lowest_mixture_of_other_formulas": [{"formula": "AgI", "space_group": "P6_3mc", "share_of_atoms": 0.667, "formation_energy_eV_per_atom": -0.269, "structure_is_from": "the Materials Project"}, {"formula": "Cu4I5", "space_group": "I-4", "share_of_atoms": 0.3, "formation_energy_eV_per_atom": -0.215, "structure_is_from": "OQMD"}, {"formula": "Cu", "share_of_atoms": 0.033}], "energy_above_that_mixture_meV_per_atom": 25}, "structure": {"cell": {"a": 13.406, "b": 7.762, "c": 7.313}, "sites": [["Ag", "8b", 0.1619, 0.1708, 0], ["Cu", "4a", 0, 0.341, 0.4971], ["I", "4a", 0, 0.3551, 0.8515], ["I", "8b", 0.1569, 0.1767, 0.3857]], "relaxed_in": "r²SCAN+rVV10", "before_relaxation": {"source": "a calculated one from the Alexandria database", "space_group": "Cmc2_1", "cell": {"a": 13.675, "b": 7.894, "c": 7.434}, "sites": [["Ag", "8b", 0.1627, 0.1686, 0], ["Cu", "4a", 0, 0.3419, 0.4993], ["I", "4a", 0, 0.3535, 0.8544], ["I", "8b", 0.1566, 0.1787, 0.3862]]}}, "notes_on_the_results": {"notes": ["Through its 4 I, Ag shares corners with 7 Ag (Ag–I–Ag 101 to 107°) and 5 Cu. Through its 4 I, Cu shares corners with 10 Ag and 2 Cu (Cu–I–Cu 117°).", "The relaxed crystal is itself among the listed phases, one from Alexandria.", "No moments survive from a start with parallel spins.", "The band gap is direct, at Γ."], "on_the_method": {"known_error": "On compounds with a large volume per atom in our tests, it missed measured formation enthalpies by 0.06 eV per atom and volumes by 1.7% on average. Its competing phases and elements may have used any of our builds. Put on one zero, their energies agreed within 0.13 meV per atom in nine of ten, but about one magnetic run in fifty ended in another state."}}, "run_times": {"relaxation_and_ground_state": ["The learned potential PET-MAD, first guess at the structure, which DFT may not use (12 atoms): 8 s on 4 vCPUs (AMD EPYC).", "Our DFT code, r²SCAN+rVV10 single point, 3 runs (12 atoms): from 23 s (16 k-points) to 75 s (5×5×5 k-mesh) on 4 vCPUs (Intel Xeon), summing to 2.6 min.", "Our DFT code, r²SCAN+rVV10 relaxation (12 atoms, 36 k-points, 5 steps): 17 s on 16 vCPUs (Intel Xeon).", "Our DFT code, r²SCAN+rVV10 single point with band energies (12 atoms, 36 k-points, bands at 54 k-points): 20 s on 16 vCPUs (Intel Xeon).", "Our DFT code, r²SCAN+rVV10 single point with band energies (12 atoms, 36 k-points, bands at 4 k-points): 45 s on 4 vCPUs (Intel Xeon).", "Our DFT code, r²SCAN+rVV10+SOC single point with band energies, 2 runs (12 atoms, 16 k-points): 28 s (bands at 10 k-points) and 32 s (with a search for the band edges over many further k-points) on 16 vCPUs (Intel Xeon).", "Together these used 40 vCPU-minutes."]}}